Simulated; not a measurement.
{"formula": "Mg4Pt2Au", "space_group": "R-3m", "property": "Bader charges", "method": {"name": "r²SCAN, with Bader's analysis of the density", "program": "our DFT code", "known_error": "In our tests on over 100 crystals, our DFT code's and VASP's mean charges of an element differed by 0.01 e in the median, and by about 0.3 e at most, in perchlorates, where our DFT code's match a calculation with all the electrons."}, "notes": ["A Bader charge is not an oxidation state: in a salt it's usually smaller, and in an alloy it also counts how the atoms share the space.", "Our own script averages the atoms' charges, and gives any maximum of the density on a bond between two like atoms of a non-metal or metalloid to those atoms.", "Electrons between the atoms, as in an electride, count as an atom's unless the density has a maximum there.", "The values leave out spin–orbit coupling."], "structure": {"cell": {"a": 4.499, "c": 21.413}, "sites": [["Mg", "6c", 0, 0, 0.1302], ["Mg", "6c", 0, 0, 0.3844], ["Pt", "6c", 0, 0, 0.2544], ["Au", "3a", 0, 0, 0]], "relaxed_in": "r²SCAN", "starting_structure": "a calculated one from the Alexandria database"}, "values": {"mean_charges_e": {"Mg": 1.58, "Pt": -2.51, "Au": -1.31}, "mean_basin_volumes_Å3": {"Mg": 6.1, "Pt": 37.5, "Au": 25.6}}, "ground_state": {"method": "r²SCAN", "program": "our DFT code", "energy_above_hull_meV_per_atom": 29, "magnetic_order": "none"}, "run_times": {"this_property": ["Our DFT code, r²SCAN single point with Bader charges (7 atoms, 864 k-points): 18 s on 4 vCPUs (AMD EPYC)."]}}